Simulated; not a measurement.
{"formula": "HfAsSe", "space_group": "Immm", "property": "orbital make-up of the electronic states", "method": {"name": "r²SCAN, with Löwdin's projections of the states", "program": "our DFT code", "known_error": "In our tests on 61 crystals, our DFT code and VASP agreed within 0.05 eV on a centre and 1 point on a share nine times in ten, but another choice of orbitals often changes a share by 10 to 60% of itself, and typically moves a centre by 0.1 eV, or by 0.3 for an early metal's d and 0.7 for a metal's p."}, "notes": ["Our DFT code projects the states on free atoms' orbitals, made orthogonal by Löwdin's method, and our own script averages over energy, so counts and shares are approximate.", "A shell's centre is the mean energy of the middle 80% of its filled states, over all its element's atoms, and its marks are the means around their 10% and 90% points. Its count includes its share of the bonds, so a formally empty shell has one too.", "Energies are from the Fermi level, and states are counted down to −17 eV. A shell may have gaps between its marks, so its centre is a mean and needn't be a level. Weight in a distant band can pull a mark far out, and the centre too.", "Densities of states are of both spins, and are converged to about 5%, except beside narrow peaks and in dips. Those at the Fermi level are averaged over about 0.1 eV, so beside a steep edge they take in its tail.", "The rest of the states lies in shells that aren't named, such as most elements' outer s, or in no orbital, as between the atoms. Most metals' empty p shells aren't projected on, so their neighbours' counts and shares take in part of that weight.", "These states are calculated without spin–orbit coupling, which would split Hf 5d and Se 4p."], "structure": {"cell": {"a": 3.657, "b": 5.206, "c": 12.719}, "sites": [["Hf", "4i", 0, 0, 0.3686], ["As", "4g", 0, 0.2376, 0], ["Se", "4j", 0.5, 0, 0.2113]], "relaxed_in": "r²SCAN", "starting_structure": "a calculated one from the Alexandria database"}, "values": {"filled_shells": {"Hf 5d": {"electrons_per_atom": 2.9, "centre_eV": null, "lower_mark_eV": null, "upper_mark_eV": -0.8}, "As 4s": {"electrons_per_atom": 1.6, "centre_eV": -10.87, "lower_mark_eV": -12.8, "upper_mark_eV": -6.0}, "As 4p": {"electrons_per_atom": 3.6, "centre_eV": -3.03, "lower_mark_eV": null, "upper_mark_eV": -0.9}, "Se 4p": {"electrons_per_atom": 4.5, "centre_eV": -3.25, "lower_mark_eV": -5.4, "upper_mark_eV": -1.3}}, "states_at_the_fermi_level_per_eV_per_atom": 0.14, "mean_states_per_eV_per_atom_in_ranges_from_the_fermi_level": {"−1.5 to 0 eV": 0.49, "−0.3 to 0 eV": 0.21, "0 to 0.3 eV": 0.11, "0 to 1.5 eV": 0.14}, "shares_at_the_fermi_level_percent": {"Hf 5d": 50, "As 4p": 33, "Se 4p": 13, "As 4s": 1, "the rest": 3}, "states_at_the_fermi_level_per_eV_per_atom_of_its_element": {"Hf 5d": 0.21, "As 4s": 0.003, "As 4p": 0.13, "Se 4p": 0.053}}, "ground_state": {"method": "r²SCAN", "program": "our DFT code", "energy_above_hull_meV_per_atom": 9, "magnetic_order": "none"}, "notes_on_the_results": {"notes": ["Part of Hf 5d lies far down, among the s bands, which pull its lower mark down to −10.0 eV, and can pull its centre too, which comes out at −3.15 eV, so neither is given as a value.", "Part of As 4p lies far down, among the s bands, which pull its lower mark down to −7.1 eV, so that isn't given as a value.", "Within 1.5 eV of the Fermi level the density of states, per eV and atom and averaged over about 0.1 eV, is highest (0.93) at −1.35 eV. Within 1.5 eV of the Fermi level it is lowest (0.099) at +0.05 eV."]}, "run_times": {"this_property": ["Our DFT code, r²SCAN single point with density of states (6 atoms, 10×10×10 k-mesh, 19×19×19 k-mesh for the density of states): 43 s on 16 vCPUs (AMD EPYC)."]}}